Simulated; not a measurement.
{"formula": "MgHgZn2Se4", "space_group": "I-42m", "property": "thermal expansion", "method": {"name": "the quasi-harmonic approximation to first order (Grüneisen's relation), by finite displacements in r²SCAN+rVV10", "program": "The DFT code for the forces and stresses, with our own scripts for the phonons and their sums", "known_error": "In our test of r²SCAN on 31 insulators without moments, mostly simple and all bonded in three dimensions, the mean coefficient near 300 K was typically 9% from the measured one, and nine in ten were within 20%, while the seven whose axes were compared, all uniaxial, were typically 1 × 10⁻⁶/K off along an axis and 4 at worst, which a crystal that expands more may exceed."}, "notes": ["The phonons are frozen waves at 3 special wavevectors, in supercells of up to 32 atoms, with the crystal pulled and pushed by up to 0.8%.", "The modes and the stiffness are kept as at 0 K, so above 300 K a real crystal's coefficient usually rises further than these do.", "The full quasi-harmonic approximation, which lets the crystal soften as it swells and here, as a simplification, takes each frequency as a straight line in the strain, tends to overshoot in insulators.", "The listed modes are at the volume of 0 K, and their Grüneisen parameters are for pressure from all sides. A single mode's is less sure than a group's, above all at a low frequency.", "Left out are defects, melting and other changes of phase, and any anharmonicity beyond the modes' shift with strain.", "A mean coefficient is over the directions, and at one temperature unless a range is named. The bulk moduli are Reuss's bound. Those at 0 and 300 K are the static lattice's at those temperatures' volumes, so they have only the softening that comes from swelling. The modes are grouped by frequency, and their Grüneisen parameters are weighted by heat capacity. Those, the thermal pressures and any compliances are at the volume of 0 K with zero-point motion, and the mean coefficient is the thermal pressure over three times the modulus there.", "Wavevectors q are in the reciprocal axes of the conventional cell.", "The values leave out spin–orbit coupling.", "The remaining notes are on the crystal's structure and ground state.", "The gap in r²SCAN+rVV10 is typically 20 to 30% too narrow, by our tests.", "With spin–orbit coupling a gap in r²SCAN+rVV10 is usually too narrow, so it needn't be nearer the real one than the gap without."], "structure": {"cell": {"a": 5.789, "c": 11.845}, "sites": [["Mg", "2a", 0, 0, 0], ["Hg", "2b", 0, 0, 0.5], ["Zn", "4d", 0, 0.5, 0.25], ["Se", "8i", 0.2421, 0.2421, 0.1352]], "relaxed_in": "r²SCAN+rVV10", "starting_structure": "a calculated one from the Alexandria database"}, "values": {"mean_linear_expansion_at_300_K_1e-6_per_K": 5.7, "expansion_by_axis_at_300_K_1e-6_per_K": {"a": 5.6, "b": 5.6, "c": 5.9}, "thermal_pressure_by_axis_at_300_K_MPa_per_K": {"a": 0.98, "b": 0.98, "c": 1.0}, "compliances_at_0_K_per_TPa": {"S11 + S12": 17.1, "S13": -10.9, "S33": 26.4}, "mean_linear_expansion_by_temperature_1e-6_per_K": {"100 K": 1.9, "200 K": 4.8, "300 K": 5.7, "400 K": 6.0, "500 K": 6.1, "700 K": 6.3, "1000 K": 6.4, "1300 K": 6.4}, "mean_linear_expansion_from_300_to_1000_K_1e-6_per_K": 6.2, "fully_quasi_harmonic_expansion_at_300_K_1e-6_per_K": 5.9, "mean_gruneisen_parameter_at_300_K": 0.63, "mean_frequency_by_third_of_the_modes_cm-1": {"lowest": 55, "middle": 158, "highest": 239}, "gruneisen_parameter_by_third_of_the_modes": {"lowest": -1.0, "middle": 1.2, "highest": 1.8}, "part_of_mean_expansion_by_third_of_the_modes_1e-6_per_K": {"lowest": -3.1, "middle": 3.8, "highest": 5.0}, "thermal_pressure_at_300_K_MPa_per_K": 0.99, "zero_point_swelling_percent_of_volume": 0.39, "volume_at_300_K_Å3_per_atom": 24.97, "density_at_300_K_g_per_cm3": 5.58, "static_bulk_modulus_GPa": 59, "bulk_modulus_at_0_K_GPa": 58, "bulk_modulus_at_300_K_GPa": 58, "heat_capacity_at_constant_pressure_at_300_K_J_per_K_mol_atoms": 23.7, "specific_heat_at_300_K_J_per_g_K": 0.282, "calculated_wavevectors": [{"at": "q = (1/4, 1/4, 1/2)", "percent_of_zone": 50.0, "modes_as_cm-1_and_gruneisen_parameter": [[28, -2.1], [30, -1.1], [38, -1.4], [46, -1.5], [63, -0.3], [67, -1.4], [80, -0.6], [83, -0.6], [105, 0.9], [139, 1.2], [145, 1.1], [154, 1.1], [170, 1.51], [176, 1.35], [178, 1.48], [196, 2.06], [196, 1.71], [198, 1.8], [200, 2.1], [210, 1.76], [219, 1.61], [283, 1.59], [290, 1.52], [313, 1.75]]}, {"at": "q = (1/4, 1/4, 0)", "percent_of_zone": 25.0, "modes_as_cm-1_and_gruneisen_parameter": [[25, -1.6], [34, -0.4], [42, -0.5], [44, -1.7], [63, -0.2], [67, -1.2], [81, -0.5], [84, 0.7], [90, -0.5], [137, 1.1], [148, 1.1], [165, 1.0], [173, 1.52], [174, 1.34], [179, 1.34], [189, 1.66], [194, 1.9], [199, 1.84], [200, 2.09], [209, 1.88], [220, 1.78], [282, 1.62], [293, 1.48], [311, 1.76]]}, {"at": "q = (1/4, 1/4, 1)", "percent_of_zone": 25.0, "modes_as_cm-1_and_gruneisen_parameter": [[30, -2.3], [35, -0.8], [40, -0.8], [50, -1.4], [68, -0.5], [72, -0.9], [73, -0.5], [74, -1.0], [123, 0.9], [129, 0.8], [140, 1.2], [153, 1.1], [168, 1.5], [178, 1.57], [179, 1.39], [197, 2.21], [198, 1.78], [199, 1.85], [199, 2.1], [211, 1.66], [218, 1.43], [283, 1.57], [288, 1.53], [314, 1.75]]}]}, "ground_state": {"method": "r²SCAN+rVV10", "program": "dft", "energy_above_hull_meV_per_atom": 29, "magnetic_order": "none"}, "notes_on_the_results": {"notes": ["As a check, a set that samples the zone more coarsely (3 special wavevectors, in supercells of up to 16 atoms) gives a mean coefficient of 5.4 × 10⁻⁶/K and a mean Grüneisen parameter of 0.60, both at 300 K. Along an axis the two sets' coefficients differ by up to 1.1 × 10⁻⁶/K. Both sets were chosen by the learned potentials PET-OMAD and PET-MAD, which give 7.4 and 7.1 × 10⁻⁶/K for the mean coefficient at 300 K, on structures that the potentials relaxed and DFT didn't.", "In the coarser set of wavevectors, the Grüneisen parameters of the groups of modes differ by up to 0.15, and their mean frequencies by up to 1%.", "Modes with a negative Grüneisen parameter, which stiffen as the crystal swells, take 3.2 × 10⁻⁶/K from the mean coefficient, which is 36% of what the rest adds. In the coarser set that share is 40%. They lie at 48 cm⁻¹ on average, with 36% of their kinetic energy on Se.", "In DFT the crystal has no imaginary mode at the wavevectors that were calculated for these numbers, near the volume that zero-point motion gives it. It is stable throughout the zone in the learned potentials PET-OMAD, PET-MAD and PET-OMat, on structures that the potentials relaxed and DFT didn't.", "A separate calculation of its harmonic spectrum, by frozen waves, found no imaginary mode at its own wavevectors."]}, "run_times": {"this_property": ["The learned potential PET-OMAD, relaxation, and quasi-harmonic phonons in supercells (8-atom unit cell): 1.8 min on 4 vCPUs (AMD EPYC).", "The learned potential PET-MAD, relaxation, and quasi-harmonic phonons in supercells (8-atom unit cell): 2.8 min on 4 vCPUs (AMD EPYC).", "The learned potential PET-OMat, relaxation, and quasi-harmonic phonons in supercells (8-atom unit cell): 1.8 min on 4 vCPUs (AMD EPYC).", "r²SCAN+rVV10 single point, 14 runs (8 atoms, 147 k-points): 13 to 20 s each on 4 vCPUs (Intel Xeon), summing to 3.6 min.", "r²SCAN+rVV10 single point, 216 runs: from 10 s (16 atoms, 64 k-points) to 99 s (32 atoms, 36 k-points) on 16 vCPUs, summing to 2.1 h.", "Together these used 35 vCPU-hours."]}}